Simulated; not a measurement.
{"formula": "Ti3Zn2In2", "space_group": "Cmmm", "property": "orbital make-up of the electronic states", "method": {"name": "r²SCAN, with Löwdin's projections of the states", "program": "our DFT code", "known_error": "In our tests on 61 crystals, our DFT code and VASP agreed within 0.05 eV on a centre and 1 point on a share nine times in ten, but another choice of orbitals often changes a share by 10 to 60% of itself, and typically moves a centre by 0.1 eV, or by 0.3 for an early metal's d and 0.7 for a metal's p."}, "notes": ["Our DFT code projects the states on free atoms' orbitals, made orthogonal by Löwdin's method, and our own script averages over energy, so counts and shares are approximate.", "A shell's centre is the mean energy of the middle 80% of its filled states, over all its element's atoms, and its marks are the means around their 10% and 90% points. Its count includes its share of the bonds, so a formally empty shell has one too.", "In our tests against measurement (in arXiv:1505.05245 and arXiv:2007.11150), r²SCAN put the d states of Zn and Cd 1.6 to 3.2 eV too high.", "Energies are from the Fermi level, and states are counted down to −17 eV. A shell may have gaps between its marks, so its centre is a mean and needn't be a level. Weight in a distant band can pull a mark far out, and the centre too.", "Densities of states are of both spins, and are converged to about 5%, except beside narrow peaks and in dips. Those at the Fermi level are averaged over about 0.1 eV, so beside a steep edge they take in its tail.", "The rest of the states lies in shells that aren't named, such as most elements' outer s, or in no orbital, as between the atoms. Most metals' empty p shells aren't projected on, so their neighbours' counts and shares take in part of that weight.", "These states are calculated without spin–orbit coupling, which would split In 5p.", "The remaining notes are on the crystal's structure and ground state.", "r²SCAN can give a metal moments that are too large, or that the real one lacks, and can choose the wrong order."], "structure": {"cell": {"a": 4.255, "b": 19.197, "c": 2.972}, "sites": [["Ti", "2a", 0, 0, 0], ["Ti", "4i", 0, 0.1584, 0], ["Zn", "4j", 0, 0.2815, 0.5], ["In", "4j", 0, 0.4209, 0.5]], "relaxed_in": "r²SCAN", "starting_structure": "a calculated one from the Alexandria database"}, "values": {"filled_shells": {"Ti 3d": {"electrons_per_atom": 3.0, "centre_eV": -1.48, "lower_mark_eV": -4.2, "upper_mark_eV": -0.3}, "Zn 3d": {"electrons_per_atom": 9.9, "centre_eV": -7.44, "lower_mark_eV": -7.9, "upper_mark_eV": -6.9}, "In 5s": {"electrons_per_atom": 1.1, "centre_eV": -6.43, "lower_mark_eV": -9.0, "upper_mark_eV": -2.8}, "In 5p": {"electrons_per_atom": 2.7, "centre_eV": -3.18, "lower_mark_eV": -7.1, "upper_mark_eV": -1.0}}, "states_at_the_fermi_level_per_eV_per_atom": 0.47, "mean_states_per_eV_per_atom_in_ranges_from_the_fermi_level": {"−1.5 to 0 eV": 0.69, "−0.3 to 0 eV": 0.5, "0 to 0.3 eV": 0.43, "0 to 1.5 eV": 0.97}, "shares_at_the_fermi_level_percent": {"Ti 3d": 82, "In 5p": 7, "Zn 3d": 1, "the rest": 9}, "states_at_the_fermi_level_per_eV_per_atom_of_its_element": {"Ti 3d": 0.9, "Zn 3d": 0.016, "In 5s": 0.008, "In 5p": 0.12}}, "ground_state": {"method": "r²SCAN", "program": "our DFT code", "energy_above_hull_meV_per_atom": 24, "magnetic_order": "antiferromagnetic"}, "notes_on_the_results": {"notes": ["Within 1.5 eV of the Fermi level the density of states, per eV and atom and averaged over about 0.1 eV, is highest (1.46) at +1.20 eV. Within 1.5 eV of the Fermi level it is lowest (0.42) at +0.15 eV."]}, "run_times": {"this_property": ["Our DFT code, r²SCAN single point with density of states (14 atoms, 240 k-points, 1,232-point k-mesh for the density of states, spin-polarised): 89 s on 16 vCPUs (AMD EPYC)."]}}